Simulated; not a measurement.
{"formula": "La2IrCuGe4", "space_group": "Amm2", "property": "Mössbauer parameters", "of": {"nucleus": "193Ir"}, "method": {"name": "r²SCAN", "program": "dft", "known_error": "These runs use's own PAW data, which differ from the ground state's."}, "notes": ["Spin–orbit coupling is left out, which can move the gradients at and beside Ir. In our tests it moved some heavy elements' by next to nothing, and Bi's in Bi₂Se₃ by over half."], "values": {"sites": {"Ir": {"isomer_shift_mm_per_s": 0.13, "quadrupole_splitting_mm_per_s": 0.49, "Vzz_1e21_V_per_m2": 3.04, "asymmetry": 0.49, "Vzz_axis": "along b"}}}, "structure": {"cell": {"a": 4.355, "b": 4.397, "c": 17.156}, "sites": [["La", "2a", 0, 0, 0], ["La", "2b", 0.5, 0, 0.219], ["Ir", "2a", 0, 0, 0.7946], ["Cu", "2b", 0.5, 0, 0.4369], ["Ge", "2a", 0, 0, 0.3637], ["Ge", "2a", 0, 0, 0.6534], ["Ge", "2b", 0.5, 0, 0.5752], ["Ge", "2b", 0.5, 0, 0.8639]], "relaxed_in": "r²SCAN", "starting_structure": "a calculated one from the Open Quantum Materials Database"}, "ground_state": {"method": "r²SCAN", "program": "dft", "energy_above_hull_meV_per_atom": 1, "magnetic_order": "none"}, "notes_on_the_results": {"notes": ["The parameters are for atoms at rest. Velocities are for the γ ray of 73 keV. The splitting has the sign of eQVzz, for the ground level's tabulated quadrupole moment Q of +751 mb (Stone, IAEA, INDC(NDS)-0833, 2021).", "At Ir, a coarser mesh of k-points changes the quadrupole splitting by 0.03 mm/s.", "By Löwdin's projections in the DFT code, Ir's d orbitals hold 8.09 electrons, and dxy + dx²−y² − (dxz + dyz)/2 − dz² is +0.04, with z along the axis of Vzz. These counts move charge from anions to cations, so they compare only between sites with like neighbours, and to about 0.03 electron. A positive imbalance makes Vzz more positive, but uneven p orbitals, which aren't counted, often outweigh it.", "The isomer shift is against Ir metal, from the density at the nucleus by a straight line that is fitted to the measured shifts of 7 sites. So few sites make the known error itself unsure, and five of them are complex ions, which we calculated in salts of our own choice."]}, "run_times": {"this_property": ["r²SCAN single point with electric field gradients (8 atoms, 2,560 k-points): 5.0 min on 4 vCPUs (Intel Xeon).", "r²SCAN single point with electric field gradients on a coarser k-mesh as a check (8 atoms, 1,188 k-points): 97 s on 4 vCPUs (Intel Xeon).", "r²SCAN single point (8 atoms, 512 k-points): 45 s on 4 vCPUs (AMD EPYC).", "Together these used 30 vCPU-minutes."]}}